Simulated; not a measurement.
{"fragment": "SiHI2", "formula": "SiHI2", "covered_by": "Si*, 18 in the cell, or 11.8 a nm²", "face": "TaSi₂(10-12)", "about": "Part of a network of reactions for the thermal atomic layer deposition of TaSi2 on itself. The slab was cut from the crystal at rev-vdW-DF2's lattice (a = 4.800, c = 6.586 Å), and is 7.6 Å thick, with its lowest 52% of atoms held and Si outermost. In rev-vdW-DF2 it had the lowest surface energy of 24 endings of 6 low-index faces that aren't polar, each in its smallest cell, at chemical potentials midway between those of the film's equilibria with its two neighbouring solids. In rev-vdW-DF2's tests of this slab with Cl, CO and an adatom, a finer k-mesh than the energies' moved an energy of adsorption by up to 0.009 eV (0.6%), a wider cell (where the site was the same) by 0.01 eV (0.7%), and more held layers by 0.06 eV (3.8%), where the percentages are of those energies' mean size.", "method": "Plane-wave PAW DFT in our DFT code. rev-vdW-DF2 made the structures and vibrations, from starts that learned potentials proposed, and r²SCAN+rVV10, optB88-vdW and RPBE are single points on those structures. optB88-vdW is close kin to rev-vdW-DF2, so their agreement shows little. RPBE has no dispersion, so it binds large fragments too weakly, to the slab and to each other. A star marks what is adsorbed. Energies are electronic, with no zero-point energy unless they say so. PET-MAD ran with D3 dispersion. The slab is Ta27Si60, with its lowest 45 atoms held, in a cell of 1.53 nm² by 27.5 Å, with a dipole correction. Its k-mesh is 2×2 shifted for structures and 3×3 shifted for energies, which are extrapolated from a Gaussian smearing of 0.2 eV. Each energy had a search for lower electronic states. rev-vdW-DF2's also tested for a magnet, and the other methods have spin only where it found one. In a bond or a structure the slab's atoms are marked (s) and the layer's (l), and z is from the slab's highest atom under the layer alone. Atoms count as bonded within 1.22 times the sum of their covalent radii plus 0.1 Å, and hollows of different stacking aren't told apart. Wavenumbers are with the slab held still, so by the reduced mass the stretch of a bond to one of its atoms is too low, by up to about half where that atom is much the lighter. The layer is held still too, so the stretch of a heavy atom's bond to one of its light atoms can be several times too low. The layer serves as the surface. Its atoms stay near their places in the lowest arrangement found in which all touch the slab, and none of the slab's moves by over about 1.8 Å. Each energy is taken against that layer alone. Whatever the equation names is added to the whole layer. Whether such a layer would form, or last at a process's temperature, isn't tested here.", "the_layer_alone_in_rev-vdW-DF2": {"copies_by_their_bonds": {"Si to 1 Si and 1 Ta": 5, "Si to 3 Si and 1 Ta": 4, "Si to 2 Si and 2 Ta": 4, "Si to 1 Si": 2, "Si to 4 Si and 2 Ta": 1, "Si to 1 Si and 2 Ta": 1, "no bond to the slab": 1}, "contacts_of_bonding_length_between_copies": {"Si–Si": 20}, "it_rebuilds_the_face": "It moves atoms of the slab by up to about 1.6 Å."}, "known_errors": ["Against 9 binding energies of H, O and small molecules on Ru, Rh and Ir, derived from measurements, the mean absolute error was 0.33 eV (29% of the mean size) in rev-vdW-DF2, 0.49 (43%) in r²SCAN+rVV10, 0.33 (29%) in optB88-vdW and 0.29 (25%) in RPBE. In rev-vdW-DF2, all of them were too strong. RPBE's error is mostly that of NH₃ and two alkanes, which it binds too weakly or not at all. In rev-vdW-DF2, 7 differences between them of over 0.2 eV (0.61 on average) were 25% off, and 100% had the right sign. So rev-vdW-DF2 missed our pass mark (0.2 eV and 25%, with differences under 50% off and 85% right in sign). Trends between faces are barely tested. No measured case had a halogen, a precursor or a large ligand, or was on Mo or a compound.", "That check is of clean faces. Among spectators only two values were checked, water's binding among O on Ru and CO's barrier to burning among O on Rh (with 0.44 of a layer, against the measured 0.5), and the mean absolute error was 0.18 eV (20% of the mean size) in rev-vdW-DF2, 0.33 (37%) in r²SCAN+rVV10, 0.18 (21%) in optB88-vdW and 0.27 (30%) in RPBE. These are too few for a pass.", "A lower arrangement may exist. A fragment that is no step's reactant has seldom had such a start.", "Of 161 random states and tops on covered faces, a search twice as long from another seed found one lower by over 0.1 eV for 29 (18%), by 1.12 eV at most, and only a higher one for 25. It found one for 1 of the 2 that had none.", "In 14 random cases with no spin in the narrower cells, VASP's r²SCAN+rVV10 gave the saddles' heights over their two ends within 0.008 eV of this program's on average (1.0% of their mean size), and 0.04 eV at worst."], "search": "The learned potential PET-MAD relaxed 112 starts, and then 64 changes to the lowest. Another learned potential relaxed the lowest again, with more starts. DFT relaxed 5 of the proposed structures.", "reaction": "2 HI(g) + SiH4(g) → SiHI2* + 2.5 H2(g)", "its_energy_eV": {"covered": {"rev-vdW-DF2": -2.59, "r²SCAN+rVV10": -2.7, "optB88-vdW": -2.69, "RPBE": -1.71, "range": "0.99 eV, 41% of their mean size (0.11 eV without RPBE)", "signs": "agree"}, "clean": {"rev-vdW-DF2": -2.6, "r²SCAN+rVV10": -2.61, "optB88-vdW": -2.59, "RPBE": -1.48}}, "rise_from_the_clean_face_eV": {"rev-vdW-DF2": 0.01, "r²SCAN+rVV10": -0.1, "optB88-vdW": -0.1, "RPBE": -0.23, "range": "0.24 eV, 218% of their mean size (0.11 eV without RPBE)", "signs": "too near zero to tell"}, "in_rev-vdW-DF2": {"bonded": "Si to 1 Si", "bonded_on_the_clean_face": "Si to 1 Ta; I to 1 Si and 1 Ta", "bonds_to_the_slab_Å": {"Si2–Si(l)": [2.33]}, "own_bonds_Å": {"I1–Si2": 2.47, "Si2–H3": 1.49, "Si2–I4": 2.48}, "bader_charge_e": -0.12, "bader_charges_e": {"I1": -0.48, "Si2": 1.43, "H3": -0.61, "I4": -0.46}, "work_function_eV": {"the_layer_alone": 4.92, "with_it": 4.8}, "wavenumbers_cm-1": "15 19 25 45 55 91 259 341 361 631 677 2144", "structure_Å": "I1 0.00 0.00 4.13; Si2 2.37 0.52 3.68; H3 2.85 1.40 4.79; I4 3.82 -1.50 3.72; Si(l) 2.43 1.33 1.50"}, "doubts": ["Some of these results are doubtful; see the notes after them."], "notes_on_the_results": {"doubts": ["In rev-vdW-DF2 2 of 5 starts of SiHI2* on the clean face didn't stay as they were. The lowest of those became SiHI* + I*, 0.58 eV below the given state, which may be short-lived."]}, "run_times": ["a search for a fragment's layers with the learned potential PET-MAD (120 atoms): 3,167 s on 16 vCPUs (AMD EPYC).", "anneals by molecular dynamics, and relaxations with a learned potential, and not DFT (105 atoms): 94 s on one shared H100.", "relaxations with a learned potential, and not DFT, 2 runs (105 to 109 atoms): 2 to 9 s each on one shared H100.", "rev-vdW-DF2 relaxation of a slab in our DFT code, 10 runs (105 to 109 atoms): 73 to 716 s each on 16 vCPUs (AMD EPYC, Intel Xeon).", "rev-vdW-DF2 single point on a slab in our DFT code, with a search for lower electronic states, 4 runs (105 to 109 atoms): 32 to 478 s each on 16 vCPUs (AMD EPYC).", "a search for a fragment's poses with the learned potential PET-MAD (109 atoms): 741 s on 16 vCPUs (Intel Xeon).", "r²SCAN+rVV10 single point on a slab in our DFT code, with a search for lower electronic states, 2 runs (105 to 109 atoms): 447 to 628 s each on 16 vCPUs (Intel Xeon).", "optB88-vdW single point on a slab in our DFT code, with a search for lower electronic states, 2 runs (105 to 109 atoms): 74 to 127 s each on 16 vCPUs (AMD EPYC, Intel Xeon).", "RPBE single point on a slab in our DFT code, with a search for lower electronic states, 2 runs (105 to 109 atoms): 79 to 235 s each on 16 vCPUs (AMD EPYC, Intel Xeon).", "rev-vdW-DF2 force constants of an adsorbate by finite differences in our DFT code (109 atoms): 1,355 s on 16 vCPUs (Intel Xeon)."]}